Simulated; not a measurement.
{"formula": "TaPd6In", "space_group": "P4/mmm", "property": "electric field gradients and quadrupole couplings", "method": {"name": "r²SCAN", "program": "our DFT code", "known_error": "In our tests on 74 crystals, 83 quadrupole couplings of various elements lay typically 10% from the measured ones, and within 25% four times in five, though small ones can be far off."}, "notes": ["The gradients are for atoms at rest. Vzz is the tensor's principal value of largest size. A coupling is the size of eQVzz/h, for the isotope's tabulated quadrupole moment Q (Stone, IAEA, INDC(NDS)-0833, 2021). A site's number counts its element's sites in the structure's order.", "Spin–orbit coupling is left out, which can move the gradients at and beside Ta and In. In our tests it moved some heavy elements' by next to nothing, and Bi's in Bi₂Se₃ by over half."], "caution": "Some of these results are doubtful; see the notes after them.", "structure": {"cell": {"a": 3.959, "c": 7.945}, "sites": [["Ta", "1a", 0, 0, 0], ["Pd", "1c", 0.5, 0.5, 0], ["Pd", "1d", 0.5, 0.5, 0.5], ["Pd", "4i", 0, 0.5, 0.238], ["In", "1b", 0, 0, 0.5]], "relaxed_in": "r²SCAN", "starting_structure": "a calculated one from the Alexandria database"}, "values": {"sites": {"Ta": {"Vzz_1e21_V_per_m2": null}, "Pd1": {"Vzz_1e21_V_per_m2": -9.16, "asymmetry": 0.0, "isotope": "105Pd", "quadrupole_coupling_size_MHz": 146, "highest_NQR_line_MHz": 43.8}, "Pd2": {"Vzz_1e21_V_per_m2": -7.07, "asymmetry": 0.0, "isotope": "105Pd", "quadrupole_coupling_size_MHz": 113, "highest_NQR_line_MHz": 33.8}, "Pd3": {"Vzz_1e21_V_per_m2": -9.15, "asymmetry": 0.24, "isotope": "105Pd", "quadrupole_coupling_size_MHz": 146, "highest_NQR_line_MHz": 43.3}, "In": {"Vzz_1e21_V_per_m2": 1.65, "asymmetry": 0.0, "Vzz_axis": "along c", "isotope": "115In", "quadrupole_coupling_size_MHz": 30.8, "highest_NQR_line_MHz": 5.13}}}, "ground_state": {"method": "r²SCAN", "program": "our DFT code", "energy_above_hull_meV_per_atom": 0, "magnetic_order": "none"}, "notes_on_the_results": {"notes": ["In 10²¹ V/m², Vzz comes out as +0.04 (asymmetry 0.00) at Ta. That isn't given as a value, since it changes much with the k-points.", "By Löwdin's projections, In's p orbital along the axis of Vzz holds 0.72 electrons, and the two across it 0.68 each on average. These counts move charge from anions to cations, so they compare only between sites with like neighbours, and to about 0.03 electron. In our tests an imbalance of under 0.2 electron followed the gradient poorly.", "The gradient at Pd1, Pd2 and Pd3 is what is left of large parts that cancel. In our repeats of gradients over 0.3 × 10²¹ V/m² that passed our other checks, our DFT code's and VASP's sizes differed by over a quarter at 3 of 36 sites of Pd and 12 of 55 of Pt.", "At Pd1, Pd2 and Pd3, a coarser mesh of k-points may change the gradient by up to a quarter, or by 0.04 × 10²¹ V/m² where it is small."]}, "run_times": {"this_property": ["Our DFT code, r²SCAN single point with electric field gradients (8 atoms, 3,150 k-points): 18 s on 16 vCPUs (AMD EPYC).", "Our DFT code, r²SCAN single point with electric field gradients (8 atoms, 1,536 k-points): 17 s on 4 vCPUs (AMD EPYC).", "Our DFT code, r²SCAN single point (8 atoms, 810 k-points): 14 s on 4 vCPUs (AMD EPYC).", "Together these used 6.9 vCPU-minutes."]}}